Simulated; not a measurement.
{"formula": "C32H28F6N8O4Zn", "space_group": "P-1", "property": "electric field gradients and quadrupole couplings", "method": {"name": "r²SCAN+rVV10", "program": "dft", "known_error": "In our tests on 74 crystals, 83 quadrupole couplings of various elements lay typically 10% from the measured ones, and within 25% four times in five, though small ones can be far off."}, "notes": ["The gradients are for atoms at rest. Vzz is the tensor's principal value of largest size. A coupling is the size of eQVzz/h, for the isotope's tabulated quadrupole moment Q (Stone, IAEA, INDC(NDS)-0833, 2021). A site's number counts its element's sites in the structure's order.", "Our tests had no ²H, and no ¹⁴N in a molecule. Where water or a CH₃, NH₃ or NH₄ group turns, a measured coupling is an average, and can be far smaller.", "The remaining notes are on the crystal's structure and ground state.", "The gap in r²SCAN+rVV10 is typically 20 to 30% too narrow, by our tests."], "structure": {"cell": {"a": 8.549, "b": 9.189, "c": 11.257, "alpha": 83.12, "beta": 69.02, "gamma": 68.01}, "sites": [["Zn", "1a", 0, 0, 0], ["C", "2i", 0.0108, 0.3094, 0.3957], ["C", "2i", 0.018, 0.184, 0.2063], ["C", "2i", 0.0958, 0.6302, 0.0623], ["C", "2i", 0.1036, 0.9067, 0.608], ["C", "2i", 0.1063, 0.9844, 0.703], ["C", "2i", 0.1611, 0.5715, 0.5238], ["C", "2i", 0.2204, 0.5133, 0.103], ["C", "2i", 0.2278, 0.5923, 0.3933], ["C", "2i", 0.2574, 0.4424, 0.58], ["C", "2i", 0.2694, 0.7339, 0.0894], ["C", "2i", 0.3583, 0.0917, 0.8795], ["C", "2i", 0.3898, 0.4853, 0.3182], ["C", "2i", 0.4188, 0.3354, 0.5053], ["C", "2i", 0.4676, 0.5081, 0.1774], ["C", "2i", 0.4843, 0.3565, 0.3749], ["C", "2i", 0.4674, 0.9915, 0.2329], ["O", "2i", 0.2606, 0.0107, 0.9149], ["O", "2i", 0.3383, 0.2202, 0.9177], ["N", "2i", 0.0232, 0.8004, 0.6673], ["N", "2i", 0.0306, 0.9262, 0.8184], ["N", "2i", 0.1283, 0.7673, 0.0537], ["N", "2i", 0.3292, 0.5814, 0.12], ["H", "2i", -0.0159, 0.6263, 0.0408], ["H", "2i", 0.0897, 0.3663, 0.3213], ["H", "2i", 0.0926, 0.2423, 0.4532], ["H", "2i", 0.0885, 0.2484, 0.1352], ["H", "2i", 0.1535, 0.914, 0.5058], ["H", "2i", 0.1597, 0.0755, 0.6963], ["H", "2i", 0.1518, 0.6929, 0.35], ["H", "2i", 0.2058, 0.4259, 0.682], ["H", "2i", 0.2498, 0.3889, 0.1131], ["H", "2i", 0.3329, 0.814, 0.0929], ["H", "2i", 0.3913, 0.7288, 0.6836], ["H", "2i", 0.444, 0.6053, 0.8694], ["H", "2i", 0.4936, 0.2346, 0.5482], ["H", "2i", 0.4539, 0.4159, 0.8416], ["F", "2i", 0.3475, 0.9185, 0.2678], ["F", "2i", 0.3829, 0.1398, 0.2031], ["F", "2i", 0.4954, 0.999, 0.662]], "relaxed_in": "r²SCAN+rVV10", "starting_structure": "a measured one from the Crystallography Open Database"}, "values": {"sites": {"Zn": {"Vzz_1e21_V_per_m2": 5.45, "asymmetry": 0.16, "isotope": "67Zn", "quadrupole_coupling_size_MHz": 16.1, "highest_NQR_line_MHz": 4.8}, "C1": {"Vzz_1e21_V_per_m2": 3.47, "asymmetry": 0.29}, "C2": {"Vzz_1e21_V_per_m2": -1.97, "asymmetry": 0.18}, "C3": {"Vzz_1e21_V_per_m2": -2.02, "asymmetry": 0.17}, "C4": {"Vzz_1e21_V_per_m2": -2.2, "asymmetry": 0.73}, "C5": {"Vzz_1e21_V_per_m2": -1.92, "asymmetry": 0.16}, "C6": {"Vzz_1e21_V_per_m2": 2.4, "asymmetry": 0.6}, "C7": {"Vzz_1e21_V_per_m2": -2.23, "asymmetry": 0.67}, "C8": {"Vzz_1e21_V_per_m2": 2.54, "asymmetry": 0.2}, "C9": {"Vzz_1e21_V_per_m2": 2.72, "asymmetry": 0.22}, "C10": {"Vzz_1e21_V_per_m2": -2.17, "asymmetry": 0.08}, "C11": {"Vzz_1e21_V_per_m2": 2.9, "asymmetry": 0.31}, "C12": {"Vzz_1e21_V_per_m2": 2.68, "asymmetry": 0.51}, "C13": {"Vzz_1e21_V_per_m2": 3.17, "asymmetry": 0.06}, "C14": {"Vzz_1e21_V_per_m2": 3.59, "asymmetry": 0.39}, "C15": {"Vzz_1e21_V_per_m2": 2.9, "asymmetry": 0.11}, "C16": {"Vzz_1e21_V_per_m2": -4.78, "asymmetry": 0.01}, "O1": {"Vzz_1e21_V_per_m2": -12.9, "asymmetry": 0.65, "isotope": "17O", "quadrupole_coupling_size_MHz": 8.01, "highest_NQR_line_MHz": 2.25}, "O2": {"Vzz_1e21_V_per_m2": -13.8, "asymmetry": 0.24, "isotope": "17O", "quadrupole_coupling_size_MHz": 8.54, "highest_NQR_line_MHz": 2.54}, "N1": {"Vzz_1e21_V_per_m2": -5.06, "asymmetry": 0.16, "Vzz_axis": "at 89° to its shortest bond (to C)", "isotope": "14N", "quadrupole_coupling_size_MHz": 2.5, "highest_NQR_line_MHz": 1.98}, "N2": {"Vzz_1e21_V_per_m2": -5.81, "asymmetry": 0.33, "Vzz_axis": "at 51° to its shortest bond (to C)", "isotope": "14N", "quadrupole_coupling_size_MHz": 2.87, "highest_NQR_line_MHz": 2.39}, "N3": {"Vzz_1e21_V_per_m2": -5.8, "asymmetry": 0.33, "Vzz_axis": "at 51° to its shortest bond (to C)", "isotope": "14N", "quadrupole_coupling_size_MHz": 2.86, "highest_NQR_line_MHz": 2.39}, "N4": {"Vzz_1e21_V_per_m2": -4.77, "asymmetry": 0.17, "Vzz_axis": "at 86° to its shortest bond (to C)", "isotope": "14N", "quadrupole_coupling_size_MHz": 2.36, "highest_NQR_line_MHz": 1.87}, "H1": {"Vzz_1e21_V_per_m2": 2.9, "asymmetry": 0.09, "isotope": "2H", "quadrupole_coupling_size_MHz": 0.2, "highest_NQR_line_MHz": 0.155}, "H2": {"Vzz_1e21_V_per_m2": 2.72, "asymmetry": 0.07, "isotope": "2H", "quadrupole_coupling_size_MHz": 0.188, "highest_NQR_line_MHz": 0.144}, "H3": {"Vzz_1e21_V_per_m2": 2.69, "asymmetry": 0.05, "isotope": "2H", "quadrupole_coupling_size_MHz": 0.186, "highest_NQR_line_MHz": 0.142}, "H4": {"Vzz_1e21_V_per_m2": 2.89, "asymmetry": 0.11, "isotope": "2H", "quadrupole_coupling_size_MHz": 0.199, "highest_NQR_line_MHz": 0.155}, "H5": {"Vzz_1e21_V_per_m2": 2.95, "asymmetry": 0.1, "isotope": "2H", "quadrupole_coupling_size_MHz": 0.204, "highest_NQR_line_MHz": 0.158}, "H6": {"Vzz_1e21_V_per_m2": 2.99, "asymmetry": 0.08, "isotope": "2H", "quadrupole_coupling_size_MHz": 0.206, "highest_NQR_line_MHz": 0.159}, "H7": {"Vzz_1e21_V_per_m2": 2.81, "asymmetry": 0.08, "isotope": "2H", "quadrupole_coupling_size_MHz": 0.194, "highest_NQR_line_MHz": 0.15}, "H8": {"Vzz_1e21_V_per_m2": 2.84, "asymmetry": 0.07, "isotope": "2H", "quadrupole_coupling_size_MHz": 0.196, "highest_NQR_line_MHz": 0.151}, "H9": {"Vzz_1e21_V_per_m2": 2.98, "asymmetry": 0.11, "isotope": "2H", "quadrupole_coupling_size_MHz": 0.206, "highest_NQR_line_MHz": 0.16}, "H10": {"Vzz_1e21_V_per_m2": 2.9, "asymmetry": 0.09, "isotope": "2H", "quadrupole_coupling_size_MHz": 0.2, "highest_NQR_line_MHz": 0.155}, "H11": {"Vzz_1e21_V_per_m2": 2.83, "asymmetry": 0.07, "isotope": "2H", "quadrupole_coupling_size_MHz": 0.196, "highest_NQR_line_MHz": 0.15}, "H12": {"Vzz_1e21_V_per_m2": 2.66, "asymmetry": 0.08, "isotope": "2H", "quadrupole_coupling_size_MHz": 0.184, "highest_NQR_line_MHz": 0.142}, "H13": {"Vzz_1e21_V_per_m2": 2.91, "asymmetry": 0.06, "isotope": "2H", "quadrupole_coupling_size_MHz": 0.201, "highest_NQR_line_MHz": 0.154}, "H14": {"Vzz_1e21_V_per_m2": 2.52, "asymmetry": 0.08, "isotope": "2H", "quadrupole_coupling_size_MHz": 0.174, "highest_NQR_line_MHz": 0.134}, "F1": {"Vzz_1e21_V_per_m2": 26.7, "asymmetry": 0.06}, "F2": {"Vzz_1e21_V_per_m2": 27.2, "asymmetry": 0.04}, "F3": {"Vzz_1e21_V_per_m2": 27.0, "asymmetry": 0.03}}}, "ground_state": {"method": "r²SCAN+rVV10", "program": "dft", "energy_above_hull_meV_per_atom": 280, "magnetic_order": "none"}, "notes_on_the_results": {"notes": ["By Löwdin's projections, N1's p orbital along the axis of Vzz holds 1.46 electrons, and the two across it 1.19 each on average; N2's p orbital along the axis of Vzz holds 1.56 electrons, and the two across it 1.21 each on average; N3's p orbital along the axis of Vzz holds 1.56 electrons, and the two across it 1.22 each on average. These counts move charge from anions to cations, so they compare only between sites with like neighbours, and to about 0.03 electron. In our tests such counts followed large changes of a gradient, but not always those of about 10%."]}, "run_times": {"this_property": ["r²SCAN+rVV10 single point with electric field gradients (79 atoms, 60 k-points): 40 s on 16 vCPUs (AMD EPYC).", "r²SCAN+rVV10 single point (79 atoms, 60 k-points): 77 s on 16 vCPUs (AMD EPYC).", "Together these used 31 vCPU-minutes."]}}